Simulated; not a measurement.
{"formula": "LaPO4", "space_group": "P2_1/c", "property": "the electronic and static permittivities, Born charges and optical vibrations at Γ", "method": {"name": "the dielectric response, starting from the crystal as relaxed in HSE06+D3", "program": "our DFT code", "run_in": "HSE06+D3", "as_run": ["Our DFT code calculated the response to a field and the vibrations at Γ by perturbation theory in HSE06+D3, for the relaxed crystal. The force constants come from a coarser k-mesh than usual, and are corrected by the change that r²SCAN shows between the two."], "by_quantity": ["birefringence: HSE06+D3, of the electrons alone, at long wavelengths; in size", "refractive index: HSE06+D3, of the electrons alone, at long wavelengths"], "in_general": "Perturbation theory gives the electronic permittivity and, except in most magnets, the Born charges. Where it can't take the ground state's functional, another stands in. Harmonic vibrations give the ions' part. Against measurements, r²SCAN's electronic permittivity was typically 5% off (HSE06's 2%), at worst 31% high or 66% low, and the top frequency 3%. Across 120 crystals, r²SCAN's static permittivity was typically 4% off below 20, and 21% above. Our DFT code gives the electrons' response and force constants. A repeat uses VASP. Our own scripts take slopes where runs give only forces or Berry phases, impose symmetry and sum rules, find the modes, and apply Gonze and Lee's formulas."}, "notes": ["Our DFT code calculated the response to a field and the vibrations at Γ by perturbation theory in HSE06+D3, for the relaxed crystal. The force constants come from a coarser k-mesh than usual, and are corrected by the change that r²SCAN shows between the two."], "values": {"electronic_permittivity": 3.2, "static_permittivity": 11.3, "refractive_index": 1.79, "birefringence": 0.055, "lowest_optical_vibration_at_Γ_in_cm⁻¹": 89, "highest_vibration_at_Γ_without_the_longitudinal_shift_in_cm⁻¹": 1120, "highest_vibration_at_Γ_with_the_longitudinal_shift_in_cm⁻¹": 1200}, "structure": {"cell": {"a": 6.454, "b": 7.032, "c": 8.222, "beta": 126.49}, "sites": [["La", "4e", 0.1802, 0.1598, 0.2815], ["P", "4e", 0.3092, 0.6638, 0.1961], ["O", "4e", 0.1177, 0.6685, 0.6197], ["O", "4e", 0.1968, 0.5074, 0.2521], ["O", "4e", 0.3298, 0.6075, 0.0259], ["O", "4e", 0.4156, 0.2148, 0.1275]], "relaxed_in": "HSE06+D3", "starting_structure": "a measured one from the Crystallography Open Database"}, "notes_on_the_results": {"notes": ["Electronic permittivity ε∞, with the ions held: 3.13 along b, and from 3.15 to 3.33 in the plane of a and c, with a mean of 3.20. Well below the gap and above the vibrations, the mean gives a refractive index of 1.790, and the birefringence is 0.055.", "Born charges in e, as means over directions: La +4.23, P +3.62 (principal values +3.33, +3.40 and +4.13), O1 −1.98 (principal values −2.59, −1.80 and −1.55), O2 −1.97 (principal values −2.88, −1.95 and −1.07), O3 −1.96 (principal values −2.73, −1.87 and −1.27), O4 −1.94 (principal values −2.78, −2.00 and −1.04).", "Static permittivity, with the ions free and the cell held: 10.5 along b, and from 11.0 to 12.4 in the plane of a and c, with a mean of 11.3. Of the 8.09 that the ions add to the mean, 1.72 comes from the vibration at 205 cm⁻¹ (kinetic energy 48% O and 45% La), 1.05 from that at 152 cm⁻¹ (75% O and 16% La) and 0.99 from that at 178 cm⁻¹ (72% O and 19% La). The lowest vibration that adds 0.1 or more is at 92 cm⁻¹ (80% La and 15% O), and adds 0.16. The polar vibrations' mean frequency, weighted by what each adds and taken over inverse squares, is 184 cm⁻¹.", "Optical vibrations at Γ, without the longitudinal shift, run from 89 to 1120 cm⁻¹, and number 69. The lowest one's kinetic energy is 72% La and 23% O, and the highest one's 58% O and 42% P. With the field that a long polar wave brings, the highest frequency in any direction is 1200 cm⁻¹."]}, "run_times": {"this_calculation": ["Our DFT code, HSE06+D3 DFPT Γ-point phonons with their ground state (24 atoms, 12 k-points): 23 min on 16 vCPUs (Intel Xeon).", "Our DFT code, r²SCAN DFPT Γ-point phonons with their ground state, 2 runs (24 atoms): 3.4 min (12 k-points) and 7.3 min (36 k-points) on 16 vCPUs (Intel Xeon).", "Our DFT code, HSE06 single point (24 atoms, 8 k-points): 89 s on 16 vCPUs (Intel Xeon).", "Our DFT code, HSE06 DFPT permittivity and Born charges with their ground state (24 atoms, 8 k-points): 9.8 min on 16 vCPUs (Intel Xeon).", "Together these used 12 vCPU-hours."]}}